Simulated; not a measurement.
{"formula": "Sc3CuAu2In3", "space_group": "P-62m", "property": "optical response and colour of a metal", "method": {"name": "r²SCAN", "program": "dft", "known_error": "In our tests on 21 metals, its reflectance near 633 nm missed the measured one by 4 percentage points in the median, but by 19 to 28 in copper, TiN and AuAl₂, and in an earlier test by 38 in VN."}, "notes": ["The spectrum is that of independent particles, without local fields or spin–orbit coupling. The free electrons' damping isn't calculated, but taken as 0.1 eV. The transitions between bands are smeared by 0.1 eV, and their lifetimes, which would smooth peaks and dips, are left out.", "A reflectance is a flat surface's at normal incidence, and the colour is that of its mirror reflection in daylight. They and ε are means over polarisations. The film is free-standing and has that mean ε, and the sunlight is AM1.5G. The sphere is far smaller than the wavelength, and a value for a range is a mean over photon energy. The dip is the lowest clear local minimum from 390 to 750 nm, and its place is only rough.", "The lowest plasmon is taken as the first energy at which ε₁ rises through zero with an ε₂ under 2, or under 5 if that zero is sharp. The strongest peak of energy loss can lie far higher. Over 8 eV ε₁ often grazes zero, so the plasmon can be many eV wide, and another zero could have counted. Its energy hasn't been tested against measurement."], "caution": "Some of these results are doubtful; see the notes after them.", "structure": {"cell": {"a": 7.567, "c": 3.552}, "sites": [["Sc", "3f", 0.3967, 0, 0], ["Cu", "1a", 0, 0, 0], ["Au", "2d", "1/3", "2/3", 0.5], ["In", "3g", 0.7403, 0, 0.5]], "relaxed_in": "r²SCAN", "starting_structure": "a calculated one from the Open Quantum Materials Database"}, "values": {"unscreened_plasma_energy_of_free_electrons_eV": 3.18, "least_unscreened_plasma_energy_over_polarisations_eV": 1.16, "polarisation_of_plasmon_and_onset": "along c", "lowest_plasmon_eV": 12.31, "interband_onset_eV": null, "reflectance_percent": {"450 nm": 45, "550 nm": 54, "633 nm": 57, "650 nm": 58}, "permittivity_at_633_nm": {"ε1": -2.6, "ε2": 22}, "dip_in_reflectance": {"wavelength_nm": 440, "reflectance_percent": 44}, "interband_ε2": {"0.5 eV": 8.2, "0.75 eV": 17, "1 eV": 62, "1.25 eV": 42, "1.5 eV": 27, "2 eV": 21, "3 eV": 16, "5 eV": 8.6}, "plasmonic_quality_−ε1/ε2_at_633_nm": 0.12, "colour_CIELAB": {"L*": 78, "a*": -1, "b*": 7, "C*": 7}, "sunlight_absorbed_by_an_opaque_piece_percent": 41, "daylight_through_a_10_nm_film_percent": 23, "width_of_hyperbolic_range_eV": 0.35, "absorption_of_a_small_sphere_in_water_um2_per_um3": {"400 to 700 nm": 15, "700 to 1350 nm": 3.9}, "mean_interband_ε2_from_800_to_2500_nm": 34}, "ground_state": {"method": "r²SCAN", "program": "dft", "energy_above_hull_meV_per_atom": 0, "magnetic_order": "none"}, "notes_on_the_results": {"notes": ["The free electrons' plasma energy is 3.18 eV (1.2 across c and 5.2 along c). The plasmon is given for light polarised along c, where the crystal conducts best. That polarisation's ε₁ first rises through zero at 0.72 eV, but with an ε₂ of 17 that is too damped to count as a plasmon. The lowest zero that is sharp, or has little loss, is the plasmon at 12.31 eV.", "Up to 8 eV, the mean ε₂ of the transitions between bands has local peaks of 63 at 1.0 eV and 17 at 3.1 eV. For light polarised along c, the ε₂ of the transitions between bands is already over 1 at 0.3 eV, the lowest energy that is looked at, so no onset is given. A clear window, in which it stays under 1 just above the plasmon, is looked for only where the plasmon lies under 5 eV.", "At 633 nm, by axis, ε is −2.7 + 28i across c and −2.5 + 11i along c. Depending on the polarisation, it reflects 61% across c and 49% along c, a contrast of 12 points.", "The absorption of a small sphere of it in water has no strong, clear peak between 0.5 and 5 eV, but rises to 63 μm² per μm³ by 5 eV. The sphere's plasmon needs ε₁ near −3.5 and a small ε₂.", "From 0.3 eV, the lowest energy that is looked at, to 0.65 eV the crystal is hyperbolic: ε₁ is negative for one polarisation and positive for another, and in both larger in size than ε₂. The loss matters least at 0.43 eV, where ε is 35 + 11i across c and −106 + 42i along c. Its upper end is set by the negative ε₁, and just beyond it ε is −16 + 17i along c.", "r²SCAN puts the filled d bands of Au too high, so any transitions from them begin too low, in a true metal by some tenths of an eV. Its free electrons move almost only along one direction. Such a metal often opens a gap by a Peierls distortion, which needs a larger cell or less symmetry than the relaxation allows."]}, "run_times": {"this_property": ["r²SCAN single point with independent-particle optics (9 atoms, 432 k-points, 133 bands, k·p interpolation between the k-points): 2.2 min on 4 vCPUs (AMD EPYC)."]}}